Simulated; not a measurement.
{"material": "amorphous SiO₂/largely crystalline HfO₂ with an oxide layer of 50% P and 50% U", "family": "dipole layers between amorphous silica and largely crystalline hafnia", "design": {"dopant": "U", "codopant": "P", "share": 50}, "added_cations_1e14_per_cm2": {"P": 3.63, "U": 3.63}, "method": "Learned potentials made this structure. NEP89 quenched the two films, and PET-MAD relaxed them, and then, with every mass set to 25 u, melted the middle of the stack at 5000 K, held it at 3200 K for 4.5 ps, cooled it to 1400 K in 9 ps and then to 100 K, and relaxed it. r²SCAN at 500 eV (PAW, Γ point, dipole correction) then relaxed it for up to 12 steps, towards 0.12 eV/Å. Atoms tagged 0 stayed where the potentials put them, and those tagged 2 moved as one body. The undoped stacks' and crystalline oxides' values were calculated beforehand in the DFT code, with the same PAW files. A threshold shift is the vacuum step of a blank, which is the same stack with a layer of HfO₂, less this stack's. In trials with P alone, no chain of bonds joined the silica to the hafnia in 3 of 16 cells. The shift of such a cell is that of two separate faces with the oxide between them, and not of a bonded gate stack.", "check_against_measurements": "This method missed its check: for six elements, differences between mean shifts were 0.32 V off, where 0.25 was allowed and predicting no change gives 0.44. That supports a large change's direction, and not its size. The other quantities are unchecked. No measured shift was compared for P. No measured shift was compared for U.", "limits": "There is no silicon channel, gate metal or fixed charge, and the layer was put at the interface by hand. The potentials have no explicit long-range electrostatics. PET-MAD's energies favour large dipoles more than r²SCAN's do, so it probably exaggerates differences between layers. The slab's free faces can set its gap. The melt's height is fixed by an assumed volume for each oxide, which the added thickness mostly repeats.", "note": "This is one small glass. Its step scatters from glass to glass by 0.6 to 1.2 V, depending on the layer, so only the mean of many is a prediction. A state's shares are as the DFT code divides it among the atoms, and another division would give other shares.", "zero_of_the_shifts": "The blank only adds HfO₂ to HfO₂, which should shift nothing, yet its vacuum step lies 0.26 ± 0.05 V from that of the stack with no layer, for an unknown cause. So the zero of these shifts is unsure by about that much, and those from the blank were mostly more negative than the measured ones.", "threshold_shift_of_all_cells_V": {"mean": -0.467, "standard_error": 0.073, "cells": 119, "mean_from_the_stack_with_no_layer": -0.19}, "r2SCAN": {"vacuum_step_hafnia_less_silica_eV": -1.287, "slab_gap_eV": 1.626, "highest_filled_state_shares": {"Si": 0.0, "O": 0.87, "Hf": 0.03, "U": 0.1, "P": 0.0}, "lowest_empty_state_shares": {"Si": 0.0, "O": 0.09, "Hf": 0.0, "U": 0.9, "P": 0.0}, "threshold_shift_V": -0.545, "largest_force_left_eV_per_angstrom": 0.066, "dopants": {"P": {"effective_coordination_number": 3.98, "oxygen_bond_angstrom": 1.539, "share_of_its_oxygens_on_Si": 0.19, "share_of_its_oxygens_on_Hf": 0.69}, "U": {"effective_coordination_number": 4.15, "oxygen_bond_angstrom": 2.002, "share_of_its_oxygens_on_Si": 0.22, "share_of_its_oxygens_on_Hf": 0.44}}, "Si_O_Si_bridges": 42, "oxygens_on_one_Si": 12, "O_O_bonds": 0}, "structure_from_the_learned_potentials": {"cell_angstrom": [10.5, 10.5, 31.0], "elements": "Si O O O O Si O Si O O O O O O O O Si O O O O Si Si O Si Si Si Si O O O O O O O O O Si O O O Si Si O O O Si O Si Si Si Si O O Si O O O O O O O Si Si O O Si Si O Si O O Hf O O O Hf O O Hf O Hf Hf Hf O O O Hf Hf Hf O O O O O O O O O O O Hf O Hf Hf O O O Hf Hf O Hf O Hf O O O O O Hf Hf O O O O O Hf O O O O Hf Hf O Hf O O O O O O O Hf Hf O O O O U P O O O O P O O O U U O O O O O P O P O O O U O O", "tags": "111110011001101000000000011101110111111111001001100110110110101100000001212111111121211212121212122122221121111111212222212221112212211122221222111111111111111111111111111111", "positions_angstrom": [[1.514, 9.434, 11.453], [8.636, 0.995, 11.487], [9.759, 0.854, 14.326], [2.547, 6.085, 12.335], [4.474, 0.494, 10.627], [8.188, 0.898, 7.076], [1.486, 5.811, 5.427], [4.844, 1.715, 11.678], [0.858, 6.46, 14.28], [5.612, 6.841, 7.423], [10.018, 4.666, 8.686], [9.356, 4.668, 13.842], [8.395, 2.039, 16.997], [2.063, 1.444, 8.047], [1.302, 7.936, 10.973], [3.98, 1.221, 6.098], [5.26, 0.381, 6.669], [0.76, 6.857, 7.742], [5.217, 0.581, 8.269], [10.128, 4.132, 6.18], [8.543, 2.496, 7.402], [6.962, 6.324, 8.222], [1.515, 7.2, 6.336], [6.756, 0.891, 6.264], [4.861, 9.972, 9.378], [1.336, 6.35, 11.35], [9.24, 2.229, 10.622], [6.784, 1.997, 16.854], [9.312, 0.175, 6.101], [3.403, 2.222, 12.274], [7.764, 4.767, 11.741], [10.306, 5.898, 11.736], [3.102, 7.544, 6.55], [0.174, 9.912, 12.229], [5.68, 3.03, 11.048], [4.018, 10.176, 14.593], [6.242, 9.326, 9.965], [2.846, 2.532, 13.789], [1.729, 10.413, 10.191], [10.322, 1.628, 9.56], [6.521, 5.287, 9.5], [5.074, 0.968, 14.55], [1.259, 4.335, 6.14], [4.125, 8.691, 8.684], [1.672, 5.608, 9.957], [7.865, 5.227, 7.356], [2.407, 1.551, 6.416], [6.184, 3.338, 16.079], [9.339, 4.684, 12.235], [0.943, 5.465, 8.563], [9.067, 4.085, 7.435], [7.724, 9.152, 9.368], [6.128, 0.88, 15.797], [0.387, 9.993, 7.966], [9.071, 9.985, 11.849], [2.782, 9.547, 12.502], [1.448, 0.438, 5.72], [7.992, 2.988, 9.891], [0.296, 0.43, 16.482], [7.754, 7.709, 8.655], [9.943, 3.29, 11.616], [8.077, 10.421, 8.421], [6.91, 4.046, 10.537], [0.403, 1.556, 15.27], [0.643, 8.482, 5.783], [5.111, 9.277, 6.344], [0.287, 9.986, 6.343], [4.492, 8.036, 7.228], [2.027, 2.975, 5.683], [0.948, 0.635, 8.967], [1.867, 4.512, 7.643], [1.703, 1.498, 14.296], [8.343, 9.669, 24.035], [5.588, 2.666, 21.492], [4.462, 9.662, 25.521], [3.261, 2.705, 22.002], [7.339, 9.303, 20.324], [6.161, 0.406, 20.587], [5.564, 7.848, 17.85], [9.576, 4.56, 21.381], [3.737, 8.905, 19.457], [4.028, 7.856, 21.279], [0.508, 0.908, 25.132], [2.977, 5.839, 14.28], [7.228, 0.92, 23.752], [8.613, 6.196, 21.882], [4.78, 5.138, 15.062], [5.76, 0.915, 25.145], [7.085, 2.59, 20.185], [3.1, 6.153, 24.041], [3.598, 9.684, 21.979], [1.653, 9.655, 25.559], [6.198, 4.53, 20.174], [4.462, 6.157, 25.522], [3.506, 6.056, 22.0], [1.655, 6.153, 25.559], [4.036, 4.122, 17.286], [6.908, 6.169, 25.573], [1.657, 2.654, 25.558], [0.523, 5.788, 21.094], [4.512, 4.413, 23.557], [0.51, 7.906, 25.136], [4.508, 0.91, 23.56], [0.509, 4.406, 25.135], [6.028, 6.276, 19.12], [8.821, 3.766, 19.554], [4.465, 2.665, 25.514], [6.09, 5.476, 17.176], [9.849, 3.272, 17.816], [2.504, 5.37, 18.094], [7.678, 9.564, 18.371], [4.352, 1.001, 21.416], [4.085, 5.95, 19.575], [10.02, 0.742, 21.543], [9.755, 0.92, 23.548], [8.544, 2.588, 21.84], [9.76, 7.914, 23.552], [4.512, 7.905, 23.563], [9.712, 9.669, 25.506], [5.759, 4.415, 25.147], [8.346, 6.169, 24.041], [6.03, 7.757, 20.663], [7.23, 7.917, 23.755], [6.908, 2.667, 25.567], [6.905, 9.667, 25.564], [8.986, 4.82, 16.594], [4.266, 4.313, 21.229], [9.352, 8.417, 19.955], [1.982, 0.906, 23.744], [9.714, 6.164, 25.514], [9.209, 0.746, 19.625], [8.344, 2.67, 24.036], [3.098, 9.656, 24.042], [8.398, 9.858, 21.932], [10.406, 7.717, 21.479], [1.003, 2.24, 18.578], [9.757, 4.417, 23.551], [1.986, 7.904, 23.751], [7.23, 4.422, 23.756], [1.982, 4.405, 23.746], [0.553, 9.664, 21.77], [9.716, 2.665, 25.508], [5.761, 7.913, 25.15], [3.098, 2.657, 24.037], [1.576, 9.237, 14.658], [3.576, 7.822, 14.207], [2.162, 7.389, 18.171], [2.202, 5.693, 16.155], [9.773, 9.322, 14.79], [5.206, 4.495, 16.379], [1.942, 7.846, 20.612], [7.879, 6.905, 18.217], [0.253, 3.033, 15.896], [8.426, 9.334, 13.165], [1.854, 2.408, 19.845], [2.911, 1.301, 19.941], [0.611, 4.849, 17.998], [4.119, 2.253, 14.775], [7.141, 7.719, 16.626], [10.371, 5.472, 15.507], [6.306, 2.079, 18.404], [9.042, 7.364, 15.228], [8.359, 9.715, 16.005], [2.291, 3.996, 13.95], [2.615, 3.792, 19.778], [2.966, 9.185, 14.031], [5.636, 1.092, 13.007], [2.288, 8.49, 19.214], [1.34, 9.65, 18.936], [10.284, 8.423, 17.139], [8.827, 9.081, 10.538], [9.776, 9.858, 18.188], [0.801, 2.378, 21.009], [6.305, 8.114, 15.107]]}, "structure_after_r2SCAN": {"cell_angstrom": [10.5, 10.5, 31.0], "elements": "Si O O O O Si O Si O O O O O O O O Si O O O O Si Si O Si Si Si Si O O O O O O O O O Si O O O Si Si O O O Si O Si Si Si Si O O Si O O O O O O O Si Si O O Si Si O Si O O Hf O O O Hf O O Hf O Hf Hf Hf O O O Hf Hf Hf O O O O O O O O O O O Hf O Hf Hf O O O Hf Hf O Hf O Hf O O O O O Hf Hf O O O O O Hf O O O O Hf Hf O Hf O O O O O O O Hf Hf O O O O U P O O O O P O O O U U O O O O O P O P O O O U O O", "tags": "111110011001101000000000011101110111111111001001100110110110101100000001212111111121211212121212122122221121111111212222212221112212211122221222111111111111111111111111111111", "positions_angstrom": [[1.403, 9.499, 11.473], [8.558, 1.059, 11.405], [9.56, 1.128, 14.237], [2.478, 6.377, 12.3], [4.444, 0.5, 10.622], [8.188, 0.898, 7.076], [1.486, 5.811, 5.427], [4.748, 1.767, 11.636], [0.662, 6.691, 14.159], [5.612, 6.841, 7.423], [10.018, 4.666, 8.686], [9.284, 4.796, 13.774], [8.142, 2.298, 16.96], [2.063, 1.444, 8.047], [1.123, 8.043, 10.908], [3.98, 1.221, 6.098], [5.26, 0.381, 6.669], [0.76, 6.857, 7.742], [5.217, 0.581, 8.269], [10.128, 4.132, 6.18], [8.543, 2.496, 7.402], [6.962, 6.324, 8.222], [1.515, 7.2, 6.336], [6.756, 0.891, 6.264], [4.861, 9.972, 9.378], [1.255, 6.467, 11.293], [9.211, 2.28, 10.56], [6.528, 2.246, 16.834], [9.312, 0.175, 6.101], [3.282, 2.284, 12.182], [7.71, 4.792, 11.697], [10.244, 5.948, 11.653], [3.102, 7.544, 6.55], [0.066, 9.996, 12.262], [5.622, 3.056, 11.008], [3.811, 10.392, 14.616], [6.239, 9.335, 9.967], [2.695, 2.713, 13.66], [1.697, 10.475, 10.232], [10.304, 1.646, 9.528], [6.48, 5.306, 9.476], [4.884, 1.16, 14.532], [1.259, 4.335, 6.14], [4.125, 8.691, 8.684], [1.668, 5.666, 9.955], [7.865, 5.227, 7.356], [2.407, 1.551, 6.416], [5.926, 3.582, 16.054], [9.284, 4.739, 12.16], [0.943, 5.465, 8.563], [9.067, 4.085, 7.435], [7.713, 9.153, 9.357], [5.904, 1.108, 15.8], [0.387, 9.993, 7.966], [8.979, 10.066, 11.806], [2.642, 9.593, 12.549], [1.448, 0.438, 5.72], [7.959, 3.04, 9.839], [0.079, 0.716, 16.378], [7.754, 7.709, 8.655], [9.898, 3.334, 11.579], [8.077, 10.421, 8.421], [6.855, 4.064, 10.501], [0.188, 1.872, 15.194], [0.643, 8.482, 5.783], [5.111, 9.277, 6.344], [0.287, 9.986, 6.343], [4.492, 8.036, 7.228], [2.027, 2.975, 5.683], [0.948, 0.635, 8.967], [1.867, 4.512, 7.643], [1.486, 1.785, 14.22], [7.943, 9.968, 23.959], [5.21, 2.941, 21.42], [4.062, 9.961, 25.445], [2.878, 2.997, 21.923], [6.966, 9.58, 20.233], [5.793, 0.656, 20.533], [5.224, 8.061, 17.696], [9.212, 4.898, 21.326], [3.392, 9.185, 19.356], [3.643, 8.152, 21.2], [0.108, 1.207, 25.056], [2.79, 6.031, 14.231], [6.828, 1.219, 23.676], [8.224, 6.521, 21.785], [4.583, 5.409, 15.051], [5.359, 1.214, 25.07], [6.741, 2.914, 20.154], [2.7, 6.452, 23.965], [3.206, 9.976, 21.896], [1.253, 9.954, 25.484], [5.835, 4.833, 20.159], [4.062, 6.456, 25.447], [3.115, 6.358, 21.925], [1.254, 6.452, 25.484], [3.812, 4.454, 17.279], [6.507, 6.468, 25.498], [1.257, 2.953, 25.483], [0.174, 6.118, 21.132], [4.112, 4.712, 23.482], [0.11, 8.205, 25.06], [4.108, 1.209, 23.484], [0.109, 4.704, 25.059], [5.678, 6.555, 19.087], [8.475, 4.095, 19.49], [4.065, 2.964, 25.439], [5.929, 5.72, 17.157], [9.518, 3.625, 17.777], [2.204, 5.659, 18.044], [7.335, 9.904, 18.276], [3.984, 1.279, 21.338], [3.718, 6.256, 19.518], [9.667, 1.035, 21.496], [9.355, 1.219, 23.472], [8.179, 2.893, 21.769], [9.359, 8.213, 23.477], [4.112, 8.204, 23.487], [9.312, 9.968, 25.43], [5.359, 4.714, 25.072], [7.945, 6.468, 23.965], [5.639, 8.066, 20.585], [6.83, 8.216, 23.679], [6.508, 2.965, 25.492], [6.505, 9.966, 25.489], [8.706, 5.156, 16.502], [3.893, 4.604, 21.197], [9.057, 8.82, 19.867], [1.581, 1.204, 23.668], [9.313, 6.462, 25.438], [8.881, 1.107, 19.56], [7.943, 2.969, 23.961], [2.698, 9.955, 23.966], [8.039, 10.14, 21.841], [10.047, 8.057, 21.422], [0.649, 2.544, 18.505], [9.357, 4.716, 23.476], [1.586, 8.203, 23.675], [6.83, 4.721, 23.681], [1.582, 4.704, 23.67], [0.224, 9.98, 21.749], [9.316, 2.964, 25.432], [5.361, 8.212, 25.074], [2.698, 2.956, 23.961], [1.4, 9.485, 14.708], [3.378, 8.005, 14.382], [1.834, 7.69, 18.031], [1.886, 5.83, 16.066], [9.602, 9.619, 14.764], [4.999, 4.773, 16.372], [1.554, 8.145, 20.474], [7.525, 7.244, 18.368], [-0.005, 3.333, 15.848], [8.286, 9.498, 13.138], [1.503, 2.705, 19.774], [2.562, 1.603, 19.848], [0.29, 5.188, 17.972], [3.935, 2.456, 14.69], [6.924, 8.027, 16.665], [10.138, 5.763, 15.416], [6.03, 2.35, 18.37], [8.912, 7.66, 15.2], [8.16, 10.041, 15.938], [2.199, 4.207, 13.738], [2.261, 4.091, 19.699], [2.79, 9.356, 14.101], [5.497, 1.204, 13.013], [1.947, 8.784, 19.09], [1.023, 9.969, 18.82], [9.889, 8.75, 17.181], [8.801, 9.098, 10.543], [9.451, 10.259, 18.146], [0.449, 2.665, 20.932], [6.136, 8.415, 15.121]]}, "run_times": ["melt and quench of 2 cells with the learned potential PET-MAD, 64 runs (174 atoms): 2,369 to 5,615 s each on 4 vCPUs (AMD EPYC, Intel Xeon).", "r²SCAN relaxation, 128 runs (174 atoms): 483 to 8,116 s each on 16 vCPUs (AMD EPYC, Intel Xeon).", "HSE06 single point, 4 runs (174 atoms): 619 to 844 s each on 16 vCPUs (AMD EPYC)."]}